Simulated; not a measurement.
{"formula": "Y3InSe6", "space_group": "Cmc2_1", "property": "band gap under pressure", "method": {"name": "r²SCAN+rVV10, from cells of slightly less and more volume with the shape and atoms relaxed, at 0 K", "program": "dft", "known_error": "In our tests of r²SCAN on nine mostly stiff crystals without moments, the gap's dE/d ln V was on average 1.0 eV from the measured one and its dE/dP 7 meV per GPa, though a soft crystal's error per GPa can be many times that."}, "notes": ["The remaining notes are on the crystal's structure and ground state.", "The gap in r²SCAN+rVV10 is typically 20 to 30% too narrow, by our tests."], "caution": "The crystal's structure or ground state is in some doubt; see the notes after the results.", "values": {"gap_slope_with_pressure_meV_per_GPa": -23.7, "gap_slope_with_log_volume_eV": 1.37, "least_direct_gap_slope_with_log_volume_eV": 2.03, "hydrostatic_bulk_modulus_GPa": 58.0}, "structure": {"cell": {"a": 11.173, "b": 13.891, "c": 6.84}, "sites": [["Y", "4a", 0, 0.0941, 0], ["Y", "8b", 0.1849, 0.4024, 0.0973], ["In", "4a", 0, 0.2962, 0.6238], ["Se", "4a", 0, 0.2788, 0.2528], ["Se", "4a", 0, 0.4662, 0.7928], ["Se", "8b", 0.1632, 0.0355, 0.2962], ["Se", "8b", 0.1743, 0.2271, 0.8297]], "relaxed_in": "r²SCAN+rVV10", "starting_structure": "a calculated one from the Alexandria database"}, "ground_state": {"method": "r²SCAN+rVV10", "program": "dft", "energy_above_hull_meV_per_atom": 16, "band_gap_eV": 1.81, "magnetic_order": "none"}, "notes_on_the_results": {"notes": ["With 2% less and more volume (steps of 0.02 in ln V), and the shape and atoms relaxed, the pressure changes by +1.21 and −1.11 GPa, which is a bulk modulus of 58.0 GPa. Each 1% of volume changes a by 0.29%, b by 0.42% and c by 0.29%.", "The r²SCAN+rVV10 gap changes by −28 meV when squeezed and by +27 meV when stretched, so dE/d ln V is 1.37 eV and dE/dP is −23.7 meV per GPa.", "The least direct gap changes by −42 meV when squeezed and by +39 meV when stretched, so its dE/d ln V is 2.03 eV and its dE/dP is −35.1 meV per GPa.", "The remaining notes are on the crystal's structure and ground state.", "Another structure of this formula, one built by analogy with a form of Gd₃InSe₆, in space group Pnnm, lies 15 meV per atom below the crystal."]}, "run_times": {"this_property": ["r²SCAN+rVV10 relaxation in a fixed cell, 6 runs (20 atoms, 90 k-points): from 24 s (1 step) to 74 s (5 steps) on 16 vCPUs, summing to 5.0 min.", "r²SCAN+rVV10 single point with band energies, 3 runs (20 atoms, 16 k-points, bands at 27 k-points): 15 to 19 s each on 16 vCPUs (AMD EPYC), summing to 52 s.", "Together these used 94 vCPU-minutes."]}}